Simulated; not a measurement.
{"formula": "SrMn2F6", "space_group": "P-31m", "property": "relaxed structure and formation energy", "method": {"name": "r²SCAN+U (U = 1.7 eV on Mn)", "program": "dft", "known_error": "On oxides and halides with a U in our tests, it missed measured formation enthalpies by 0.03 eV per atom and volumes by 1% on average. Its competing phases and elements may have used any of our builds. Put on one zero, their energies agreed within 0.13 meV per atom in nine of ten, but about one magnetic run in fifty ended in another state."}, "notes": ["A learned potential took the relaxation's first steps, and DFT finished it. No distortion of lower symmetry was looked for, except any that an order of spins or orbitals brings, so the crystal may be unstable against one.", "The hull is built from a list of measured and predicted phases of these elements, in the same method. Most of those were relaxed by a learned potential and then loosely by DFT, which in a few left the potential's cell as it was.", "The energies of the metals with a U, and of O₂, F₂ and Cl₂, each have a shift that is fitted to measured formation enthalpies.", "In our tests on fluorides of Cr and Co, the method favoured the metal's higher valence by about 0.2 eV per metal atom, which bears on the energy above the hull.", "The formation energy is relative to fcc Sr (ferromagnetic in r²SCAN, unlike the real metal; the moments lower that metal by about 8 meV per Sr atom), Mn's fitted energy and F₂'s fitted energy.", "Our list of phases has no other structure of this formula, so none was compared.", "In our tests on five chlorides and bromides, the gap in r²SCAN with a U was up to 1.5 eV too narrow. We have tested no fluoride, whose gap may be several eV too narrow.", "r²SCAN+U can choose the wrong magnetic order, or give one to a crystal that really has none."], "caution": "Some of these results are doubtful; see the notes after them.", "structure": {"cell": {"a": 5.555, "c": 5.147}, "sites": [["Sr", "1a", 0, 0, 0], ["Mn", "2d", "1/3", "2/3", 0.5], ["F", "6k", 0.3552, 0, 0.2803]], "relaxed_in": "r²SCAN+U (U = 1.7 eV on Mn)", "before_relaxation": {"source": "a calculated one from the Alexandria database", "space_group": "P-31m", "cell": {"a": 5.63, "c": 5.192}, "sites": [["Sr", "1a", 0, 0, 0], ["Mn", "2d", "1/3", "2/3", 0.5], ["F", "6k", 0.3549, 0, 0.2796]]}}, "values": {"formation_energy_eV_per_atom": -3.35, "energy_above_hull_meV_per_atom": 37, "band_gap_eV": 3.45, "gap_is_direct": false, "least_direct_gap_eV": 3.65, "density_g_per_cm3": 3.76, "volume_Å3_per_atom": 15.28, "magnetic_order": "ferromagnetic", "kind_of_order_is_decided_in_this_method": false, "net_moment_μB_per_formula_unit": 10.0, "dimensions_of_bonding": 3, "is_polar": false, "nearest_neighbours_Å": {"Mn–F": 2.12, "Sr–F": 2.44}, "neighbours": {"Sr": "6 F at 2.44 Å [SrF₆ octahedron]", "Mn": "6 F at 2.12 Å [MnF₆ octahedron, angles 82 to 94°]", "F": "2 Mn at 2.12 Å (98° apart) and 1 Sr at 2.44 Å"}, "shortest_distances_of_other_pairs_Å": {"Mn–Mn": 3.21}, "lowest_mixture_of_other_formulas": [{"formula": "MnF2", "space_group": "P4_2/mnm", "share_of_atoms": 0.667, "formation_energy_eV_per_atom": -2.953, "structure_is_from": "the Materials Project"}, {"formula": "SrF2", "space_group": "Fm-3m", "share_of_atoms": 0.333, "formation_energy_eV_per_atom": -4.254, "structure_is_from": "the Materials Project"}], "energy_above_that_mixture_meV_per_atom": 37}, "notes_on_the_results": {"notes": ["Through its 6 F, Sr shares corners with 12 Mn. Through its 6 F, Mn shares edges with 3 Mn, and corners with 6 Sr.", "The relaxed crystal is itself among the listed phases, one from Alexandria.", "The magnetic order is undecided, since the lowest states are too close to rank with confidence.", "The gap depends on the order: in r²SCAN+U and on the same k-points, another state, with opposed spins and no net moment, has a gap that is 0.29 eV wider.", "Occupations of the d shells' natural orbitals, out of 1 for each spin, with U = 1.7 eV on Mn: Mn, majority 1.00 × 5 and minority 0.07 × 2, 0.02 × 3.", "The band gap is indirect, from a point near k = (0.66, −0.33, 0.14) to Γ. Both edges of the gap belong to the majority spin. The least direct gap within one spin lies at Γ. Here k is in the reciprocal axes of the conventional cell."]}, "run_times": {"relaxation_and_ground_state": ["The learned potential PET-OMat, first guess at the structure, which DFT may not use (9 atoms): 10 s on 4 vCPUs (Intel Xeon).", "r²SCAN+U single point, 11 runs (spin-polarised): from 6 s (9 atoms, 4×4×4 k-mesh, light settings) to 23 s (9 atoms, 384 k-points) on 4 vCPUs (AMD EPYC), summing to 2.8 min.", "r²SCAN+U single point, 3 runs (spin-polarised): from 9 s (36 atoms, 16 k-points, light settings) to 38 s (36 atoms, 96 k-points) on 16 vCPUs (AMD EPYC), summing to 56 s.", "r²SCAN+U relaxation (9 atoms, 80 k-points, spin-polarised, 4 steps): 12 s on 4 vCPUs (AMD EPYC).", "r²SCAN+U single point with band energies (9 atoms, 384 k-points, bands at 67 k-points, spin-polarised): 14 s on 16 vCPUs (AMD EPYC).", "r²SCAN+U single point with band energies, 2 runs (9 atoms, 384 k-points, spin-polarised): 21 s (bands at 12 k-points) and 22 s (bands at 15 k-points) on 4 vCPUs (AMD EPYC).", "Together these used 34 vCPU-minutes."]}}